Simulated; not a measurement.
{"formula": "NaMg2VF8", "space_group": "Cmmm", "property": "refractive index and optical absorption", "method": {"name": "r²SCAN+U by independent particles, moved to HSE06's gap, without excitons, local fields, phonons or spin–orbit coupling", "program": "dft", "known_error": "We have no test on magnets, and in our tests on 54 other crystals with direct gaps over 1.2 eV, it missed the refractive index measured below the gap by 3% on average."}, "notes": ["In a magnet one shift for all transitions is crude, and those within an ion's own shell, which colour many such crystals, are missing.", "The onsets share the error of HSE06's gap. In our tests on 44 magnetic insulators of 3d metals, HSE06 missed the measured gap, mostly an edge of absorption, by 0.7 eV on average, and was usually too wide.", "Coordinates of k are in the reciprocal axes of the conventional cell.", "The remaining notes are on the crystal's structure and ground state.", "In our tests on five chlorides and bromides, the gap in r²SCAN with a U was up to 1.5 eV too narrow. We have tested no fluoride, whose gap may be several eV too narrow.", "r²SCAN+U can choose the wrong magnetic order, or give one to a crystal that really has none."], "caution": "Some of these results are doubtful; see the notes after them.", "values": {"refractive_index_at_long_wavelengths": 1.42, "electronic_permittivity": 2.03, "refractive_index_at_589_nm": 1.43, "refractive_index_at_589_nm_by_polarisation": {"along a": 1.44, "along b": 1.4, "along c": 1.45}, "birefringence_at_long_wavelengths": 0.041, "birefringence_at_589_nm": 0.043, "abbe_number": 82, "onset_of_direct_absorption_at_1_per_μm_eV": 6.43, "onset_above_band_gap_eV": 2.84, "onset_of_direct_absorption_at_10_per_μm_eV": 7.77, "direct_absorption_at_589_nm_per_μm": 0, "efficiency_of_an_ideal_solar_cell_0.5_μm_thick_by_direct_absorption_percent": 0.1}, "structure": {"cell": {"a": 6.656, "b": 6.729, "c": 6.264}, "sites": [["Na", "2a", 0, 0, 0], ["Mg", "4l", 0, 0.5, 0.2457], ["V", "2d", 0, 0, 0.5], ["F", "4i", 0, 0.3185, 0], ["F", "4j", 0, 0.3023, 0.5], ["F", "8o", 0.2023, 0, 0.283]], "relaxed_in": "r²SCAN+U (U = 1 eV on V)", "starting_structure": "a calculated one from the Alexandria database"}, "ground_state": {"method": "r²SCAN+U", "program": "dft", "energy_above_hull_meV_per_atom": 31, "magnetic_order": "ferromagnetic", "kind_of_order_is_decided_in_this_method": false}, "notes_on_the_results": {"notes": ["Every transition is moved up by 1.77 eV, which makes the least direct gap 3.63 eV, as in HSE06. The band gap in HSE06 is 3.60 eV, and without phonons nothing is absorbed between the two.", "The transition across r²SCAN+U's least direct gap, at the zone-boundary point k = (0, 1, 0), is forbidden or nearly so: its Kane energy 2|p|²/m is under 0.01 eV. No transition at that point up to 3.0 eV higher has a mean Kane energy of 1 eV.", "Direct absorption that is under 1 per μm, but can still matter in a thick piece, begins at the least direct gap of 3.63 eV.", "Some polarisation reaches 1 per μm at 3.67 eV, but from 3.73 to 6.39 eV none does, and only at 8.27 eV do they all. By axis, it is first reached at 3.67 eV along a, 8.27 eV along b and 6.39 eV along c. In between, the strongest absorption falls back to 0.00 per μm, at 3.99 eV.", "Up to 11 eV, the mean ε₂, smoothed by 0.1 eV, has peaks of 0.41 at 7.9 eV, 0.65 at 9.3 eV and 1.5 at 10.1 eV.", "A weaker band lies below the main absorption, and the onset at 1 per μm may be either's.", "The remaining notes are on the crystal's structure and ground state.", "The magnetic order is undecided, since the lowest states are too close to rank with confidence."]}, "run_times": {"this_property": ["HSE06 single point with band energies (12 atoms, 64 k-points, bands at 1 k-point, spin-polarised): 18 s on 16 vCPUs (Intel Xeon).", "r²SCAN+U single point with independent-particle optics (12 atoms, 256 k-points, 88 bands, k·p interpolation between the k-points, spin-polarised): 81 s on 4 vCPUs (Intel Xeon).", "r²SCAN+U single point with independent-particle optics (12 atoms, 256 k-points, 1 k-point for the optics, 22 empty bands, spin-polarised): 61 s on 4 vCPUs (Intel Xeon).", "Together these used 14 vCPU-minutes."]}}